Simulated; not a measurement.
{"material": "Ge/Zn₀.₃₁₂₅Cd₀.₆₈₇₅S on Ge(110)", "family": "junctions between semiconductors of different families", "design": {"substrate": "Ge", "face": "110", "first": "Ge", "second": "Zn0.3125Cd0.6875S"}, "junction": "Ge/Zn₀.₃₁₂₅Cd₀.₆₈₇₅S on Ge(110)", "substrate": "Ge", "face": "110", "method": "VASP. Each layer is strained to the substrate's lattice and relaxed in r²SCAN+rVV10. Its band edges are HSE06's, plus the shift that spin–orbit coupling gives the valence edge in r²SCAN. A superlattice of the two, relaxed in r²SCAN, lines them up. An alloy's conduction edge is the centre of its lowest unfolded valley. Its valence edge comes from the centre of its cell's three top levels, split again by the standard three-band formula, with its parents' calculated splitting under this strain and the cell's own strength of spin–orbit coupling.", "check_against_measurements": {"summary": "Against 14 measured junctions between families, the barrier for holes missed by 0.38 eV on average and by up to 0.75. Ten have germanium or its tin alloy as one side, six of them from one laboratory, and all ten steps came out too large in size. Only two join a III–V to a II–VI, and both came out about 0.2 eV too small. The other two, with silicon and copper chloride, came out 0.6 eV too small, and silicon-rich layers were left out of these rules after that was seen. Ten were measured on (001), where the offset depends on the interface's make-up, and all were calculated on (110). Barriers for electrons missed by 0.34 on average, their changes were no better than predicting none, and the gaps weren't scored.", "properties": {"barrier for holes": {"bar": "missed, with values 0.38 eV off on average against a bar of 0.34, though its error in a change is 0.17 where predicting no change has 0.49", "least_change_taken_as_resolved": "0.65 eV"}}, "failed": {"barrier for electrons": "an error in a change of 0.34 eV, against a bar of 0.17 and 0.33 for predicting no change"}}, "limits": "The atoms are at rest and the interfaces abrupt. Each layer is taken as coherent and uniform, whether or not it could be grown so. This method's gaps are mostly too small, by up to about 0.3 eV in cubic III–V compounds, 0.5 in cubic II–VI ones and 0.9 in ZnO, so it can close a narrow gap that is really open. Real interfaces between families mix and dope each other, which is left out. Against the centre of the top levels in cells of 256 atoms, in r²SCAN without spin–orbit coupling, an alloy's valence edge was mostly within 0.04 eV, but up to 0.12 too low in alloys of very unlike anions, whose highest, partly localised level lay up to 0.18 above it. The small cell also mixes the valleys, so the conduction edge can lie 0.3 eV above the cell's lowest level, and is then uncertain by about 0.1.", "definition": "A barrier is the step in energy that a carrier meets in passing from the first layer into the second, as the mean of the superlattice's two interfaces. For electrons it is the second layer's conduction edge less the first's, and for holes the first layer's valence edge less the second's.", "barriers_eV": {"HSE06": {"electrons": -0.317, "holes": 1.878}, "HSE06 with spin–orbit coupling": {"electrons": -0.317, "holes": 1.964}}, "alignment_as_calculated": "of type II, with electrons in the second layer and holes in the first, whose edges lie 0.40 eV apart (within the method's error of touching), though its smaller barrier is near enough to zero for the method's error to change the type", "first_layer": {"material": "Ge", "cell": "four atoms", "unstrained_a_by_Vegards_law_A": 5.65, "mean_strain_in_plane_percent": 0.0, "strain_along_growth_axis_percent": -0.0, "mean_tensile_stress_in_plane_GPa": -0.1, "mean_bond_lengths_A": {"Ge–Ge": 2.447}, "band_gap_eV": {"HSE06": 0.812, "HSE06 with spin–orbit coupling": 0.716}, "HSE06_valleys_above_conduction_edge_eV": {"L": [-0.0, -0.0, 0.0, 0.0], "Γ": [0.09], "Δ": [0.24, 0.24, 0.24], "X": [0.44, 0.44, 0.44]}, "r2SCAN_splitting_of_top_two_valence_bands_eV": 0.0, "structure_before_relaxing": {"cell_A": [[3.995, 0.0, 0.0], [0.0, 5.65, 0.0], [0.0, 0.0, 3.995]], "symbols": ["Ge", "Ge", "Ge", "Ge"], "positions_A": [[0.0, 0.0, 0.999], [0.0, 1.412, 2.996], [1.998, 2.825, 2.996], [1.998, 4.238, 0.999]]}, "structure_after_relaxing": {"cell_A": [[3.995, 0.0, 0.0], [0.0, 5.65, 0.0], [0.0, 0.0, 3.995]], "symbols": ["Ge", "Ge", "Ge", "Ge"], "positions_A": [[0.0, 0.0, 0.999], [0.0, 1.412, 2.996], [1.998, 2.825, 2.996], [1.998, 4.238, 0.999]]}}, "second_layer": {"material": "Zn0.3125Cd0.6875S", "cell": "one special quasirandom structure of 32 atoms", "unstrained_a_by_Vegards_law_A": 5.709, "mean_strain_in_plane_percent": -1.03, "strain_along_growth_axis_percent": 0.9, "mean_tensile_stress_in_plane_GPa": -1.0, "mean_bond_lengths_A": {"Cd–S": 2.52, "Zn–S": 2.348}, "band_gap_eV": {"HSE06": 2.372, "HSE06 with spin–orbit coupling": 2.363}, "HSE06_valleys_above_conduction_edge_eV": {"Γ": [0.0], "L": [1.81, 1.81, 1.67, 1.68], "X": [2.0, 2.0, 1.89], "Δ": [2.12, 2.12, 2.04]}, "splitting_of_top_two_valence_bands_from_its_parents_under_this_strain_eV": 0.031, "small_cells_own_highest_level_above_the_valence_edge_eV": 0.011, "structure_before_relaxing": {"cell_A": [[7.99, 0.0, 0.0], [0.0, 11.3, 0.0], [0.0, 0.0, 8.124]], "symbols": ["Zn", "S", "Cd", "S", "Zn", "S", "Zn", "S", "Cd", "S", "Zn", "S", "Cd", "S", "Cd", "S", "Zn", "S", "Cd", "S", "Cd", "S", "Cd", "S", "Cd", "S", "Cd", "S", "Cd", "S", "Cd", "S"], "positions_A": [[0.0, 0.0, 1.016], [0.0, 1.412, 3.047], [1.998, 2.825, 3.047], [1.998, 4.238, 1.016], [0.0, 0.0, 5.078], [0.0, 1.412, 7.109], [1.998, 2.825, 7.109], [1.998, 4.238, 5.078], [0.0, 5.65, 1.016], [0.0, 7.062, 3.047], [1.998, 8.475, 3.047], [1.998, 9.888, 1.016], [0.0, 5.65, 5.078], [0.0, 7.062, 7.109], [1.998, 8.475, 7.109], [1.998, 9.888, 5.078], [3.995, 0.0, 1.016], [3.995, 1.412, 3.047], [5.993, 2.825, 3.047], [5.993, 4.238, 1.016], [3.995, 0.0, 5.078], [3.995, 1.412, 7.109], [5.993, 2.825, 7.109], [5.993, 4.238, 5.078], [3.995, 5.65, 1.016], [3.995, 7.062, 3.047], [5.993, 8.475, 3.047], [5.993, 9.888, 1.016], [3.995, 5.65, 5.078], [3.995, 7.062, 7.109], [5.993, 8.475, 7.109], [5.993, 9.888, 5.078]]}, "structure_after_relaxing": {"cell_A": [[7.99, 0.0, 0.0], [0.0, 11.3, 0.0], [0.0, 0.0, 8.146]], "symbols": ["Zn", "S", "Cd", "S", "Zn", "S", "Zn", "S", "Cd", "S", "Zn", "S", "Cd", "S", "Cd", "S", "Zn", "S", "Cd", "S", "Cd", "S", "Cd", "S", "Cd", "S", "Cd", "S", "Cd", "S", "Cd", "S"], "positions_A": [[0.042, 0.004, 1.021], [0.01, 1.19, 3.057], [1.97, 2.757, 3.043], [1.982, 4.077, 0.895], [0.048, 0.004, 5.09], [0.128, 1.246, 7.129], [1.973, 2.7, 7.155], [2.0, 4.039, 5.223], [0.045, 5.666, 1.026], [0.119, 7.169, 3.044], [1.974, 8.584, 3.029], [1.998, 9.987, 1.136], [0.053, 5.649, 5.074], [0.006, 7.091, 7.124], [1.983, 8.626, 7.152], [1.888, 9.889, 4.969], [3.955, 0.004, 1.02], [3.996, 1.293, 2.938], [6.031, 2.739, 3.038], [5.992, 4.222, 1.021], [3.95, 0.026, 5.105], [3.878, 1.351, 7.255], [6.027, 2.706, 7.147], [5.991, 4.185, 5.09], [3.936, 5.671, 1.028], [3.866, 7.201, 3.054], [6.003, 8.588, 3.025], [5.993, 10.123, 1.007], [3.943, 5.659, 5.077], [3.99, 7.122, 7.123], [6.009, 8.604, 7.153], [6.105, 10.028, 5.096]]}}, "superlattice_before_relaxing": {"cell_A": [[7.99, 0.0, 0.0], [0.0, 11.3, 0.0], [0.0, 0.0, 32.273]], "symbols": ["Ge", "Ge", "Ge", "Ge", "Ge", "Ge", "Ge", "Ge", "Ge", "Ge", "Ge", "Ge", "Ge", "Ge", "Ge", "Ge", "Ge", "Ge", "Ge", "Ge", "Ge", "Ge", "Ge", "Ge", "Ge", "Ge", "Ge", "Ge", "Ge", "Ge", "Ge", "Ge", "Ge", "Ge", "Ge", "Ge", "Ge", "Ge", "Ge", "Ge", "Ge", "Ge", "Ge", "Ge", "Ge", "Ge", "Ge", "Ge", "Ge", "Ge", "Ge", "Ge", "Ge", "Ge", "Ge", "Ge", "Ge", "Ge", "Ge", "Ge", "Ge", "Ge", "Ge", "Ge", "Zn", "S", "Cd", "S", "Zn", "S", "Zn", "S", "Cd", "S", "Zn", "S", "Cd", "S", "Cd", "S", "Zn", "S", "Cd", "S", "Cd", "S", "Cd", "S", "Cd", "S", "Cd", "S", "Cd", "S", "Cd", "S", "Zn", "S", "Cd", "S", "Zn", "S", "Zn", "S", "Cd", "S", "Zn", "S", "Cd", "S", "Cd", "S", "Zn", "S", "Cd", "S", "Cd", "S", "Cd", "S", "Cd", "S", "Cd", "S", "Cd", "S", "Cd", "S"], "positions_A": [[7.99, 0.0, 0.999], [7.99, 1.412, 2.996], [1.998, 2.825, 2.996], [1.998, 4.238, 0.999], [7.99, 0.0, 4.994], [7.99, 1.412, 6.992], [1.998, 2.825, 6.992], [1.998, 4.238, 4.994], [7.99, 0.0, 8.989], [7.99, 1.412, 10.987], [1.998, 2.825, 10.987], [1.998, 4.238, 8.989], [7.99, 0.0, 12.984], [7.99, 1.412, 14.982], [1.998, 2.825, 14.982], [1.998, 4.238, 12.984], [7.99, 5.65, 0.999], [7.99, 7.062, 2.996], [1.998, 8.475, 2.996], [1.998, 9.888, 0.999], [7.99, 5.65, 4.994], [7.99, 7.062, 6.992], [1.998, 8.475, 6.992], [1.998, 9.888, 4.994], [7.99, 5.65, 8.989], [7.99, 7.062, 10.987], [1.998, 8.475, 10.987], [1.998, 9.888, 8.989], [7.99, 5.65, 12.984], [7.99, 7.062, 14.982], [1.998, 8.475, 14.982], [1.998, 9.888, 12.984], [3.995, 0.0, 0.999], [3.995, 1.412, 2.996], [5.993, 2.825, 2.996], [5.993, 4.238, 0.999], [3.995, 0.0, 4.994], [3.995, 1.412, 6.992], [5.993, 2.825, 6.992], [5.993, 4.238, 4.994], [3.995, 0.0, 8.989], [3.995, 1.412, 10.987], [5.993, 2.825, 10.987], [5.993, 4.238, 8.989], [3.995, 0.0, 12.984], [3.995, 1.412, 14.982], [5.993, 2.825, 14.982], [5.993, 4.238, 12.984], [3.995, 5.65, 0.999], [3.995, 7.062, 2.996], [5.993, 8.475, 2.996], [5.993, 9.888, 0.999], [3.995, 5.65, 4.994], [3.995, 7.062, 6.992], [5.993, 8.475, 6.992], [5.993, 9.888, 4.994], [3.995, 5.65, 8.989], [3.995, 7.062, 10.987], [5.993, 8.475, 10.987], [5.993, 9.888, 8.989], [3.995, 5.65, 12.984], [3.995, 7.062, 14.982], [5.993, 8.475, 14.982], [5.993, 9.888, 12.984], [0.042, 0.004, 17.002], [0.01, 1.19, 19.037], [1.97, 2.757, 19.023], [1.982, 4.077, 16.876], [0.048, 0.004, 21.071], [0.128, 1.246, 23.109], [1.973, 2.7, 23.135], [2.0, 4.039, 21.203], [0.045, 5.666, 17.006], [0.119, 7.169, 19.024], [1.974, 8.584, 19.009], [1.998, 9.987, 17.116], [0.053, 5.649, 21.055], [0.006, 7.091, 23.105], [1.983, 8.626, 23.132], [1.888, 9.889, 20.95], [3.955, 0.004, 17.001], [3.996, 1.293, 18.918], [6.031, 2.739, 19.019], [5.992, 4.222, 17.001], [3.95, 0.026, 21.085], [3.878, 1.351, 23.235], [6.027, 2.706, 23.128], [5.991, 4.185, 21.07], [3.936, 5.671, 17.008], [3.866, 7.201, 19.035], [6.003, 8.588, 19.006], [5.993, 10.123, 16.987], [3.943, 5.659, 21.058], [3.99, 7.122, 23.103], [6.009, 8.604, 23.134], [6.105, 10.028, 21.077], [0.042, 0.004, 25.148], [0.01, 1.19, 27.184], [1.97, 2.757, 27.17], [1.982, 4.077, 25.022], [0.048, 0.004, 29.217], [0.128, 1.246, 31.255], [1.973, 2.7, 31.282], [2.0, 4.039, 29.349], [0.045, 5.666, 25.152], [0.119, 7.169, 27.171], [1.974, 8.584, 27.156], [1.998, 9.987, 25.263], [0.053, 5.649, 29.201], [0.006, 7.091, 31.251], [1.983, 8.626, 31.278], [1.888, 9.889, 29.096], [3.955, 0.004, 25.147], [3.996, 1.293, 27.065], [6.031, 2.739, 27.165], [5.992, 4.222, 25.148], [3.95, 0.026, 29.232], [3.878, 1.351, 31.382], [6.027, 2.706, 31.274], [5.991, 4.185, 29.217], [3.936, 5.671, 25.155], [3.866, 7.201, 27.181], [6.003, 8.588, 27.152], [5.993, 10.123, 25.134], [3.943, 5.659, 29.204], [3.99, 7.122, 31.25], [6.009, 8.604, 31.28], [6.105, 10.028, 29.223]]}, "superlattice_after_relaxing": {"cell_A": [[7.99, 0.0, 0.0], [0.0, 11.3, 0.0], [0.0, 0.0, 32.273]], "symbols": ["Ge", "Ge", "Ge", "Ge", "Ge", "Ge", "Ge", "Ge", "Ge", "Ge", "Ge", "Ge", "Ge", "Ge", "Ge", "Ge", "Ge", "Ge", "Ge", "Ge", "Ge", "Ge", "Ge", "Ge", "Ge", "Ge", "Ge", "Ge", "Ge", "Ge", "Ge", "Ge", "Ge", "Ge", "Ge", "Ge", "Ge", "Ge", "Ge", "Ge", "Ge", "Ge", "Ge", "Ge", "Ge", "Ge", "Ge", "Ge", "Ge", "Ge", "Ge", "Ge", "Ge", "Ge", "Ge", "Ge", "Ge", "Ge", "Ge", "Ge", "Ge", "Ge", "Ge", "Ge", "Zn", "S", "Cd", "S", "Zn", "S", "Zn", "S", "Cd", "S", "Zn", "S", "Cd", "S", "Cd", "S", "Zn", "S", "Cd", "S", "Cd", "S", "Cd", "S", "Cd", "S", "Cd", "S", "Cd", "S", "Cd", "S", "Zn", "S", "Cd", "S", "Zn", "S", "Zn", "S", "Cd", "S", "Zn", "S", "Cd", "S", "Cd", "S", "Zn", "S", "Cd", "S", "Cd", "S", "Cd", "S", "Cd", "S", "Cd", "S", "Cd", "S", "Cd", "S"], "positions_A": [[8.009, 0.154, 1.043], [7.995, 1.687, 2.978], [1.998, 3.092, 3.034], [1.983, 4.277, 0.908], [7.989, 0.23, 4.966], [7.993, 1.648, 6.976], [2.0, 3.065, 7.011], [1.998, 4.496, 5.025], [7.996, 0.248, 8.992], [7.995, 1.673, 10.985], [2.0, 3.085, 11.022], [2.0, 4.482, 9.009], [7.994, 0.269, 12.98], [8.0, 1.468, 15.108], [1.997, 2.882, 14.94], [1.999, 4.481, 13.049], [8.016, 5.728, 1.097], [7.999, 7.32, 2.976], [2.002, 8.729, 3.05], [2.005, 10.058, 1.02], [7.989, 5.905, 4.985], [7.993, 7.317, 6.983], [2.0, 8.726, 7.037], [2.002, 10.129, 5.042], [7.996, 5.893, 8.965], [7.993, 7.283, 10.966], [2.001, 8.696, 11.033], [2.001, 10.13, 9.039], [7.989, 5.896, 12.973], [7.986, 7.274, 14.972], [2.0, 8.649, 14.925], [2.001, 10.168, 13.0], [3.978, 0.168, 1.106], [3.993, 1.692, 3.021], [5.995, 3.086, 3.062], [6.0, 4.377, 1.014], [4.002, 0.233, 4.991], [3.999, 1.653, 6.987], [5.997, 3.065, 7.033], [5.997, 4.488, 5.049], [3.996, 0.248, 8.99], [3.996, 1.677, 10.97], [5.997, 3.081, 11.026], [5.998, 4.486, 9.022], [3.996, 0.271, 12.953], [3.986, 1.468, 15.068], [5.993, 2.871, 14.951], [5.996, 4.466, 13.055], [3.965, 5.716, 1.062], [3.988, 7.305, 2.958], [5.991, 8.729, 3.016], [5.986, 10.098, 1.004], [4.001, 5.902, 4.979], [3.998, 7.316, 6.98], [5.996, 8.725, 7.028], [5.994, 10.113, 5.025], [3.998, 5.891, 8.967], [3.999, 7.282, 10.972], [5.997, 8.699, 11.006], [5.996, 10.135, 9.022], [4.002, 5.895, 12.983], [4.004, 7.268, 14.99], [5.994, 8.662, 14.878], [5.994, 10.172, 12.963], [0.034, -0.103, 16.962], [0.005, 0.927, 19.075], [1.977, 2.48, 19.015], [1.996, 4.017, 16.984], [0.038, -0.243, 21.102], [0.122, 1.002, 23.119], [1.971, 2.448, 23.132], [1.999, 3.77, 21.194], [0.015, 5.639, 16.904], [0.117, 6.931, 19.085], [1.97, 8.333, 18.982], [1.993, 9.759, 17.018], [0.05, 5.382, 21.081], [0.004, 6.836, 23.12], [1.979, 8.375, 23.082], [1.884, 9.66, 20.914], [3.959, -0.123, 16.884], [3.996, 1.007, 18.915], [6.023, 2.466, 18.946], [5.99, 4.048, 16.965], [3.951, -0.217, 21.109], [3.878, 1.109, 23.248], [6.024, 2.464, 23.071], [5.985, 3.922, 20.999], [3.975, 5.657, 16.95], [3.871, 6.987, 19.121], [6.01, 8.341, 18.965], [5.995, 9.866, 16.886], [3.938, 5.395, 21.093], [3.984, 6.868, 23.124], [6.004, 8.344, 23.092], [6.101, 9.781, 21.045], [0.035, -0.254, 25.143], [0.005, 0.93, 27.169], [1.972, 2.489, 27.12], [1.974, 3.839, 25.003], [0.035, -0.268, 29.193], [0.119, 1.173, 31.163], [1.961, 2.707, 31.323], [1.998, 3.825, 29.257], [0.032, 5.426, 25.182], [0.116, 6.941, 27.188], [1.972, 8.355, 27.116], [1.995, 9.733, 25.22], [0.047, 5.412, 29.21], [0.006, 6.833, 31.325], [1.986, 8.464, 31.319], [1.886, 9.631, 29.065], [3.955, -0.25, 25.154], [3.991, 1.014, 27.085], [6.021, 2.467, 27.088], [5.985, 3.974, 25.093], [3.952, -0.237, 29.28], [3.894, 1.303, 31.333], [6.054, 2.755, 31.321], [5.992, 3.971, 29.09], [3.933, 5.426, 25.181], [3.862, 6.973, 27.192], [5.998, 8.353, 27.117], [5.989, 9.868, 25.096], [3.947, 5.413, 29.195], [3.991, 6.851, 31.298], [6.005, 8.434, 31.371], [6.101, 9.751, 29.212]]}, "run_times": ["r²SCAN+rVV10 relaxation of a strained layer in VASP, 2 runs (4 to 32 atoms): 65 to 2,063 s each on 16 vCPUs (AMD EPYC, Intel Xeon).", "r²SCAN and HSE06 levels of a strained layer in VASP, 2 runs (4 to 32 atoms): 246 to 1,763 s each on 16 vCPUs (AMD EPYC, Intel Xeon).", "r²SCAN levels of a strained layer, without and with spin–orbit coupling, in VASP, 2 runs (4 to 32 atoms): 62 to 617 s each on 16 vCPUs (AMD EPYC, Intel Xeon).", "r²SCAN relaxation of the superlattice in VASP (128 atoms): 4,286 s on 60 vCPUs (AMD EPYC)."]}